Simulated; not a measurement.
{"formula": "YBi2O4Cl", "space_group": "P4/mmm", "property": "Bader charges", "method": {"name": "r²SCAN, with Bader's analysis of the density", "program": "our DFT code", "known_error": "In our tests on over 100 crystals, our DFT code's and VASP's mean charges of an element differed by 0.01 e in the median, and by about 0.3 e at most, in perchlorates, where our DFT code's match a calculation with all the electrons."}, "notes": ["A Bader charge is not an oxidation state: in a salt it's usually smaller, and in an alloy it also counts how the atoms share the space.", "Our own script averages the atoms' charges, and gives any maximum of the density on a bond between two like atoms of a non-metal or metalloid to those atoms.", "The values leave out spin–orbit coupling.", "The remaining notes are on the crystal's structure and ground state.", "The gap in r²SCAN is typically 20 to 30% too narrow, by our tests.", "With spin–orbit coupling a gap in r²SCAN is usually too narrow, so it needn't be nearer the real one than the gap without."], "structure": {"cell": {"a": 3.86, "c": 8.981}, "sites": [["Y", "1a", 0, 0, 0], ["Bi", "2h", 0.5, 0.5, 0.2773], ["O", "4i", 0, 0.5, 0.1538], ["Cl", "1b", 0, 0, 0.5]], "relaxed_in": "r²SCAN", "starting_structure": "a measured one from the Crystallography Open Database"}, "values": {"mean_charges_e": {"Y": 2.29, "Bi": 1.89, "O": -1.32, "Cl": -0.78}, "mean_basin_volumes_Å3": {"Y": 12.0, "Bi": 19.9, "O": 13.4, "Cl": 28.4}}, "ground_state": {"method": "r²SCAN", "program": "our DFT code", "energy_above_hull_meV_per_atom": 0, "magnetic_order": "none"}, "run_times": {"this_property": ["Our DFT code, r²SCAN single point with Bader charges (8 atoms, 294 k-points): 8 s on 4 vCPUs (AMD EPYC)."]}}